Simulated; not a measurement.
{"series": "Core levels of the products of the adsorption of compounds of Al on amorphous InGaZnO₄ with 6.9 OH per nm²", "what_changes": "the ligands", "about": "These values are gathered from the members' own records, and the series may have further members that aren't given here. A pair of members is compared in the methods that have both. The methods disagree on it if two put it in opposite orders, each by more than any stated margin, and it's otherwise too close to tell if one is within that margin. Signs are counted likewise. A percentage is null where the mean size is within the margin. Agreement between methods doesn't show that they're right.", "quantities": [{"quantity": "Al 2p3/2 binding energy from the clean face's vacuum level, in eV", "methods_and_checks": ["Plane-wave PAW DFT in VASP 6.6.1, as the difference of total energies with and without a core hole, corrected on a surface for the hole's periodic images. Each functional takes the same structure, which r²SCAN+rVV10 in our DFT code relaxed, mostly from a learned potential's proposal. Each element's binding energies are tied to one measured line, so the functionals' agreement on their size shows little, and it's their changes between members that test them. The runs have a frozen core, and on our test molecules r²SCAN's 2p shifts of Al, Si, P and S were on average 6 to 7% larger than all-electron PySCF's, by up to 0.6 eV, and some metals' were off by as large a share or more. A small shift whose initial- and final-state parts nearly cancel can be off by a larger one. A member with unlike atoms of an element gives the sort that its note names. Unless the quantity names an element, that atom can be of another element from one member to the next, as the one that binds comes first. Outside metals each face has its own zero, its vacuum level, so a change of binding energy between faces includes that of their potentials, and spectra wouldn't show it as it stands. Members can differ in their site and coverage, and their own records have the known errors."], "members": [{"member": "AlMe3", "note": "2p3/2 of Al in C2H6Al, bonded to 2 C, and to 2 O of the surface; its sort is unchecked against measurements", "r²SCAN": 77.83, "HSE06": 77.82, "PBEsol": 77.67}, {"member": "AlEt3", "note": "2p3/2 of Al in C4H10Al, bonded to 2 C, and to 2 O of the surface; its sort is unchecked against measurements", "r²SCAN": 77.89, "HSE06": 77.88, "PBEsol": 77.7}], "agreement": {"margin": 0.1, "all methods": {"on_each_member's_sign": {"agree": 2, "disagree": 0}, "on_each_pair's_order": {"agree": 0, "disagree": 0, "too_close_to_tell": 1}}, "HSE06 against r²SCAN": {"on_each_member's_sign": {"agree": 2, "disagree": 0}, "on_each_pair's_order": {"agree": 0, "disagree": 0, "too_close_to_tell": 1}, "mean_difference": -0.01, "mean_absolute_difference_as_percent_of_the_mean_size": 0.0, "mean_absolute_difference_in_changes_between_members_as_percent_of_their_mean_size": null}, "PBEsol against r²SCAN": {"on_each_member's_sign": {"agree": 2, "disagree": 0}, "on_each_pair's_order": {"agree": 0, "disagree": 0, "too_close_to_tell": 1}, "mean_difference": -0.175, "mean_absolute_difference_as_percent_of_the_mean_size": 0.2, "mean_absolute_difference_in_changes_between_members_as_percent_of_their_mean_size": null}}}, {"quantity": "shift of the named atom's line from the free molecule's, in eV", "methods_and_checks": ["Plane-wave PAW DFT in VASP 6.6.1, as the difference of total energies with and without a core hole, corrected on a surface for the hole's periodic images. Each functional takes the same structure, which r²SCAN+rVV10 in our DFT code relaxed, mostly from a learned potential's proposal. Each element's binding energies are tied to one measured line, so the functionals' agreement on their size shows little, and it's their changes between members that test them. The runs have a frozen core, and on our test molecules r²SCAN's 2p shifts of Al, Si, P and S were on average 6 to 7% larger than all-electron PySCF's, by up to 0.6 eV, and some metals' were off by as large a share or more. A small shift whose initial- and final-state parts nearly cancel can be off by a larger one. A member with unlike atoms of an element gives the sort that its note names. Unless the quantity names an element, that atom can be of another element from one member to the next, as the one that binds comes first. Outside metals each face has its own zero, its vacuum level, so a change of binding energy between faces includes that of their potentials, and spectra wouldn't show it as it stands. Members can differ in their site and coverage, and their own records have the known errors."], "members": [{"member": "AlMe3", "note": "2p3/2 of Al in C2H6Al, bonded to 2 C, and to 2 O of the surface; counted from free AlMe3's Al bonded to 3 C; its sort is unchecked against measurements", "r²SCAN": -1.51, "HSE06": -1.48, "PBEsol": -1.65}, {"member": "AlEt3", "note": "2p3/2 of Al in C4H10Al, bonded to 2 C, and to 2 O of the surface; counted from free AlEt3's Al bonded to 3 C; its sort is unchecked against measurements", "r²SCAN": -1.02, "HSE06": -1.0, "PBEsol": -1.17}], "agreement": {"margin": 0.1, "all methods": {"on_each_member's_sign": {"agree": 2, "disagree": 0}, "on_each_pair's_order": {"agree": 1, "disagree": 0}}, "HSE06 against r²SCAN": {"on_each_member's_sign": {"agree": 2, "disagree": 0}, "on_each_pair's_order": {"agree": 1, "disagree": 0}, "mean_difference": 0.025, "mean_absolute_difference_as_percent_of_the_mean_size": 2.0, "mean_absolute_difference_in_changes_between_members_as_percent_of_their_mean_size": 2.0}, "PBEsol against r²SCAN": {"on_each_member's_sign": {"agree": 2, "disagree": 0}, "on_each_pair's_order": {"agree": 1, "disagree": 0}, "mean_difference": -0.145, "mean_absolute_difference_as_percent_of_the_mean_size": 11.5, "mean_absolute_difference_in_changes_between_members_as_percent_of_their_mean_size": 2.0}}}, {"quantity": "C 1s binding energy from the clean face's vacuum level, in eV", "methods_and_checks": ["Plane-wave PAW DFT in VASP 6.6.1, as the difference of total energies with and without a core hole, corrected on a surface for the hole's periodic images. Each functional takes the same structure, which r²SCAN+rVV10 in our DFT code relaxed, mostly from a learned potential's proposal. Each element's binding energies are tied to one measured line, so the functionals' agreement on their size shows little, and it's their changes between members that test them. The runs have a frozen core, and on our test molecules r²SCAN's 2p shifts of Al, Si, P and S were on average 6 to 7% larger than all-electron PySCF's, by up to 0.6 eV, and some metals' were off by as large a share or more. A small shift whose initial- and final-state parts nearly cancel can be off by a larger one. A member with unlike atoms of an element gives the sort that its note names. Unless the quantity names an element, that atom can be of another element from one member to the next, as the one that binds comes first. Outside metals each face has its own zero, its vacuum level, so a change of binding energy between faces includes that of their potentials, and spectra wouldn't show it as it stands. Members can differ in their site and coverage, and their own records have the known errors."], "members": [{"member": "AlMe3", "note": "1s of C in CH3, bonded to 3 H, and to Ga of the surface; its sort is unchecked against measurements", "r²SCAN": 288.5, "HSE06": 288.56, "PBEsol": 288.51}, {"member": "AlEt3", "note": "1s of C in C2H5, bonded to 2 H and C, and to Ga of the surface; its sort is unchecked against measurements", "r²SCAN": 288.85, "HSE06": 288.93, "PBEsol": 288.88}], "agreement": {"margin": 0.1, "all methods": {"on_each_member's_sign": {"agree": 2, "disagree": 0}, "on_each_pair's_order": {"agree": 1, "disagree": 0}}, "HSE06 against r²SCAN": {"on_each_member's_sign": {"agree": 2, "disagree": 0}, "on_each_pair's_order": {"agree": 1, "disagree": 0}, "mean_difference": 0.07, "mean_absolute_difference_as_percent_of_the_mean_size": 0.0, "mean_absolute_difference_in_changes_between_members_as_percent_of_their_mean_size": 5.7}, "PBEsol against r²SCAN": {"on_each_member's_sign": {"agree": 2, "disagree": 0}, "on_each_pair's_order": {"agree": 1, "disagree": 0}, "mean_difference": 0.02, "mean_absolute_difference_as_percent_of_the_mean_size": 0.0, "mean_absolute_difference_in_changes_between_members_as_percent_of_their_mean_size": 5.7}}}, {"quantity": "shift from the substrate's own line, of a surface atom that the species has changed, in eV", "methods_and_checks": ["Plane-wave PAW DFT in VASP 6.6.1, as the difference of total energies with and without a core hole, corrected on a surface for the hole's periodic images. Each functional takes the same structure, which r²SCAN+rVV10 in our DFT code relaxed, mostly from a learned potential's proposal. Each element's binding energies are tied to one measured line, so the functionals' agreement on their size shows little, and it's their changes between members that test them. The runs have a frozen core, and on our test molecules r²SCAN's 2p shifts of Al, Si, P and S were on average 6 to 7% larger than all-electron PySCF's, by up to 0.6 eV, and some metals' were off by as large a share or more. A small shift whose initial- and final-state parts nearly cancel can be off by a larger one. A member with unlike atoms of an element gives the sort that its note names. Unless the quantity names an element, that atom can be of another element from one member to the next, as the one that binds comes first. Outside metals each face has its own zero, its vacuum level, so a change of binding energy between faces includes that of their potentials, and spectra wouldn't show it as it stands. Members can differ in their site and coverage, and their own records have the known errors."], "members": [{"member": "AlMe3", "note": "2p3/2 of surface Ga bonded to 3 O, and to C of the species; its sort is unchecked against measurements", "r²SCAN": -0.11, "HSE06": -0.14, "PBEsol": -0.05}, {"member": "AlEt3", "note": "1s of surface O bonded to H and Zn, and to Al of the species; its sort is unchecked against measurements", "r²SCAN": 2.18, "HSE06": 2.19, "PBEsol": 1.99}], "agreement": {"margin": 0.1, "all methods": {"on_each_member's_sign": {"agree": 1, "disagree": 0, "too_close_to_tell": 1}, "on_each_pair's_order": {"agree": 1, "disagree": 0}}, "HSE06 against r²SCAN": {"on_each_member's_sign": {"agree": 2, "disagree": 0}, "on_each_pair's_order": {"agree": 1, "disagree": 0}, "mean_difference": -0.01, "mean_absolute_difference_as_percent_of_the_mean_size": 1.7, "mean_absolute_difference_in_changes_between_members_as_percent_of_their_mean_size": 1.7}, "PBEsol against r²SCAN": {"on_each_member's_sign": {"agree": 1, "disagree": 0, "too_close_to_tell": 1}, "on_each_pair's_order": {"agree": 1, "disagree": 0}, "mean_difference": -0.065, "mean_absolute_difference_as_percent_of_the_mean_size": 10.9, "mean_absolute_difference_in_changes_between_members_as_percent_of_their_mean_size": 10.9}}}]}